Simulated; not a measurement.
{"formula": "Fe3Rh4Ir", "space_group": "Pmma", "property": "orbital make-up of the electronic states", "method": {"name": "r²SCAN, with Löwdin's projections of the states", "program": "our DFT code", "known_error": "In our tests on 61 crystals, our DFT code and VASP agreed within 0.05 eV on a centre and 1 point on a share nine times in ten, but another choice of orbitals often changes a share by 10 to 60% of itself, and typically moves a centre by 0.1 eV, or by 0.3 for an early metal's d and 0.7 for a metal's p."}, "notes": ["Our DFT code projects the states on free atoms' orbitals, made orthogonal by Löwdin's method, and our own script averages over energy, so counts and shares are approximate.", "A shell's centre is the mean energy of the middle 80% of its filled states, over all its element's atoms, and its marks are the means around their 10% and 90% points. Its count includes its share of the bonds, so a formally empty shell has one too.", "Energies are from the Fermi level, and states are counted down to −12 eV. A shell may have gaps between its marks, so its centre is a mean and needn't be a level. Weight in a distant band can pull a mark far out, and the centre too.", "Densities of states are of both spins, and are converged to about 5%, except beside narrow peaks and in dips. Those at the Fermi level are averaged over about 0.1 eV, so beside a steep edge they take in its tail.", "The rest of the states lies in shells that aren't named, such as most elements' outer s, or in no orbital, as between the atoms. Most metals' empty p shells aren't projected on, so their neighbours' counts and shares take in part of that weight.", "These states are calculated without spin–orbit coupling, which would split Ir 5d.", "The remaining notes are on the crystal's structure and ground state.", "r²SCAN puts the magnetic metals Cr, Fe and Co too low in energy beside many of their compounds, so one that has been made can seem unstable, most of all where that element is among its competing phases.", "r²SCAN can give a metal moments that are too large, or that the real one lacks, and can choose the wrong order."], "values": {"filled_shells": {"Fe 3d": {"electrons_per_atom": 6.5, "centre_eV": -3.54, "lower_mark_eV": -5.5, "upper_mark_eV": -1.0}, "Rh 4d": {"electrons_per_atom": 8.3, "centre_eV": -3.0, "lower_mark_eV": -5.5, "upper_mark_eV": -0.8}, "Ir 5d": {"electrons_per_atom": 7.9, "centre_eV": -3.53, "lower_mark_eV": -5.8, "upper_mark_eV": -0.7}}, "states_at_the_fermi_level_per_eV_per_atom": 0.73, "mean_states_per_eV_per_atom_in_ranges_from_the_fermi_level": {"−1.5 to 0 eV": 1.14, "−0.3 to 0 eV": 0.78, "0 to 0.3 eV": 0.71, "0 to 1.5 eV": 1.14}, "shares_at_the_fermi_level_percent": {"Rh 4d": 41, "Fe 3d": 31, "Ir 5d": 16, "the rest": 13}, "states_at_the_fermi_level_per_eV_per_atom_of_its_element": {"Fe 3d": 0.6, "Rh 4d": 0.6, "Ir 5d": 0.92}}, "structure": {"cell": {"a": 8.708, "b": 5.393, "c": 4.55}, "sites": [["Fe", "2a", 0, 0, 0], ["Fe", "2e", 0.25, 0, 0.3644], ["Fe", "2f", 0.25, 0.5, 0.3473], ["Rh", "4h", 0, 0.2489, 0.5], ["Rh", "4k", 0.25, 0.2475, 0.8576], ["Ir", "2b", 0, 0.5, 0]], "relaxed_in": "r²SCAN", "starting_structure": "a calculated one from the Alexandria database"}, "ground_state": {"method": "r²SCAN", "program": "our DFT code", "energy_above_hull_meV_per_atom": 78, "magnetic_order": "antiferromagnetic"}, "notes_on_the_results": {"notes": ["Within 1.5 eV of the Fermi level the density of states, per eV and atom and averaged over about 0.1 eV, is highest (1.82) at +1.20 eV. Within 1.5 eV of the Fermi level it is lowest (0.70) at +0.15 eV."]}, "run_times": {"this_property": ["Our DFT code, r²SCAN single point with density of states (32 atoms, 112 k-points, 768-point k-mesh for the density of states, spin-polarised): 6.8 min on 16 vCPUs (Intel Xeon)."]}}